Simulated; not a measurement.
{"formula": "LuYO3", "space_group": "Pnma", "property": "lattice thermal conductivity", "of": {"temperature_K": 300}, "method": {"name": "harmonic phonons by finite displacements in r²SCAN", "program": "Our DFT code for the forces and phonopy 4.13 for the interpolation, with our own scripts for the force constants and sums", "known_error": "In our tests of r²SCAN, 11 of 136 crystals with a measured structure had an imaginary mode, and in 7 crystals whose lowest mode was at 20i to 73i cm⁻¹, VASP's lay within 9 cm⁻¹ of it."}, "notes": ["Wavevectors q are in the reciprocal axes of the conventional cell.", "The remaining notes are on the crystal's structure and ground state.", "The gap in r²SCAN is typically 20 to 30% too narrow, by our tests."], "caution": "The crystal's structure or ground state is in some doubt; see the notes after the results.", "structure": {"cell": {"a": 5.854, "b": 8.254, "c": 5.576}, "sites": [["Lu", "4a", 0, 0, 0], ["Y", "4c", 0.0571, 0.25, 0.4789], ["O", "4c", 0.4251, 0.25, 0.6464], ["O", "8d", 0.1904, 0.578, 0.6867]], "relaxed_in": "r²SCAN", "starting_structure": "a calculated one from the Alexandria database"}, "values": {"conductivity_W_per_m_K": null}, "ground_state": {"method": "r²SCAN", "program": "our DFT code", "energy_above_hull_meV_per_atom": 74, "magnetic_order": "none"}, "notes_on_the_results": {"notes": ["No conductivity was calculated, since the Boltzmann equation needs every phonon to be real.", "There are imaginary modes at 3 of the 8 wavevectors that were calculated. The lowest calculated mode is 63i cm⁻¹ at q = (1/2, 0, 1/2). It has 45% of its kinetic energy on Y, 37% on O and 19% on Lu, and moves the atoms mostly along b. O moves furthest. So the crystal would distort at 0 K, unless zero-point motion prevents it. Heat can make such a structure stable, which harmonic phonons can't show.", "The remaining notes are on the crystal's structure and ground state.", "Another structure of this formula, one built by analogy with a form of TmYO₃, in space group C2, lies 72 meV per atom below the crystal."]}, "run_times": {"this_property": ["Our DFT code, r²SCAN single point, 21 runs (20 atoms, 32 k-points): 22 to 33 s each on 4 vCPUs (Intel Xeon), summing to 10 min.", "Our DFT code, r²SCAN single point, 60 runs (40 atoms, 16 k-points): 8 to 39 s each on 16 vCPUs, summing to 23 min.", "Our DFT code, r²SCAN DFPT permittivity and Born charges with their ground state (20 atoms, 36 k-points, further k-points of its own for the field's response): 30 s on 16 vCPUs (Intel Xeon).", "phonopy, phonon spectrum and thermal properties from given force constants (20 atoms): 8 s on 4 vCPUs (Intel Xeon).", "phonopy, phonon density of states from given force constants (20 atoms): 2 s on 4 vCPUs (Intel Xeon).", "Together these used 6.9 vCPU-hours."]}}